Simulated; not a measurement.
{"formula": "AgInZrSe3", "space_group": "P2_1/m", "property": "relaxed structure and formation energy", "method": {"name": "r²SCAN+rVV10", "program": "dft"}, "notes": ["A learned potential took the relaxation's first steps, and DFT finished it. No distortion of lower symmetry was looked for, except any that an order of spins or orbitals brings, so the crystal may be unstable against one.", "The hull is built from a list of measured and predicted phases of these elements, in the same method. Most of those were relaxed by a learned potential and then loosely by DFT, which in a few left the potential's cell as it was.", "In our tests the cohesive energies of 22 transition metals missed by 0.4 eV per atom on average, and a compound carries its elements' errors in proportion.", "A label such as Se1 counts that element's sites, in the structure's order.", "Our list of phases has no other structure of this formula, so none was compared.", "r²SCAN+rVV10 puts Cu's and Ag's filled d levels too high, so such a compound's gap is typically 0.6 to 1.1 eV too narrow, and can close."], "caution": "Some of these results are doubtful; see the notes after them.", "structure": {"cell": {"a": 8.455, "b": 3.914, "c": 9.427, "beta": 107}, "sites": [["Ag", "2e", 0.0712, 0.25, 0.1065], ["In", "2e", 0.2279, 0.25, 0.7668], ["Zr", "2e", 0.6863, 0.25, 0.6592], ["Se", "2e", 0.1137, 0.25, 0.3895], ["Se", "2e", 0.5451, 0.25, 0.3543], ["Se", "2e", 0.7366, 0.25, 0.9509]], "relaxed_in": "r²SCAN+rVV10", "before_relaxation": {"source": "a calculated one from the Alexandria database", "space_group": "P2_1/m", "cell": {"a": 8.625, "b": 3.947, "c": 9.579, "beta": 107.68}, "sites": [["Ag", "2e", 0.0738, 0.25, 0.1083], ["In", "2e", 0.224, 0.25, 0.7634], ["Zr", "2e", 0.6856, 0.25, 0.6611], ["Se", "2e", 0.1173, 0.25, 0.3896], ["Se", "2e", 0.5437, 0.25, 0.3559], ["Se", "2e", 0.7396, 0.25, 0.9513]]}}, "values": {"formation_energy_eV_per_atom": -0.893, "energy_above_hull_meV_per_atom": 110, "cohesive_energy_eV_per_atom": 4.21, "band_gap_eV": 0.47, "gap_is_direct": false, "least_direct_gap_eV": 0.51, "density_g_per_cm3": 6.13, "volume_Å3_per_atom": 24.86, "magnetic_order": "none", "dimensions_of_bonding": 3, "is_polar": false, "nearest_neighbours_Å": {"Ag–Se": 2.59, "Zr–Se": 2.66, "In–Se": 3.18}, "neighbours": {"Ag": "4 Se (1 at 2.59, 2 at 2.70 and 1 at 2.78 Å), 2 Ag at 2.81 Å, 2 Zr at 3.20 Å and 2 In at 3.66 Å [AgSe₄ tetrahedron, angles 93 to 118°]", "In": "7 Se at 3.18 to 3.44 Å and 2 Ag at 3.66 Å", "Zr": "6 Se at 2.66 to 2.77 Å and 2 Ag at 3.20 Å [ZrSe₆ octahedron, angles 82 to 105°]", "Se1": "1 Ag at 2.59 Å, 2 Zr at 2.71 Å and 3 In (1 at 3.40 and 2 at 3.44 Å)", "Se2": "3 Zr (2 at 2.74 and 1 at 2.77 Å) and 2 In at 3.18 Å", "Se3": "1 Zr at 2.66 Å, 3 Ag (2 at 2.70 and 1 at 2.78 Å) and 2 In at 3.25 Å"}, "shortest_distances_of_other_pairs_Å": {"In–In": 3.91, "Zr–Zr": 3.91}, "lowest_mixture_of_other_formulas": [{"formula": "ZrSe2", "space_group": "P-3m1", "share_of_atoms": 0.5, "formation_energy_eV_per_atom": -1.57, "structure_is_from": "the Materials Project"}, {"formula": "InSe", "space_group": "R3m", "share_of_atoms": 0.333, "formation_energy_eV_per_atom": -0.654, "structure_is_from": "the Materials Project"}, {"formula": "Ag", "share_of_atoms": 0.167}], "energy_above_that_mixture_meV_per_atom": 110}, "notes_on_the_results": {"notes": ["With a gap as narrow as this crystal's, r²SCAN+rVV10 can put the wrong valley lowest, as it does in Ge.", "Through its 4 Se, Ag shares edges with 2 Ag, 3 In and 2 Zr, and corners with 2 Ag (Ag–Se–Ag 93°), 3 In and 1 Zr. Through its 7 Se, In shares faces with 2 In, edges with 3 Ag, 2 In and 4 Zr, and corners with 3 Ag and 6 Zr. Through its 6 Se, Zr shares edges with 2 Ag, 4 In and 4 Zr, and corners with 1 Ag and 6 In.", "The formation energy is relative to fcc Ag, fcc In, ω-Zr (lower in r²SCAN+rVV10 than its usual form) and trigonal Se.", "No moments survive from a start with parallel spins.", "The band gap is indirect, from the zone-boundary point k = (0.5, 0, −0.5) to a point near k = (0.19, 0, −0.36). At their nearest, the two edges' k-points lie 0.23 Å⁻¹ apart. The least direct gap lies at the zone-boundary point k = (0.5, 0, −0.5). Here k is in the reciprocal axes of the conventional cell."], "on_the_method": {"known_error": "On compounds with a large volume per atom in our tests, it missed measured formation enthalpies by 0.06 eV per atom and volumes by 1.7% on average. Its competing phases and elements may have used any of our builds. Put on one zero, their energies agreed within 0.13 meV per atom in nine of ten, but about one magnetic run in fifty ended in another state."}}, "run_times": {"relaxation_and_ground_state": ["The learned potential PET-MAD, first guess at the structure, which DFT may not use (12 atoms): 13 s on 4 vCPUs (AMD EPYC).", "r²SCAN+rVV10 single point (12 atoms, 36 k-points, spin-polarised): 21 s on 4 vCPUs (AMD EPYC).", "r²SCAN+rVV10 single point (12 atoms, 144 k-points): 10 s on 16 vCPUs (AMD EPYC).", "r²SCAN+rVV10 relaxation, 2 runs (12 atoms): 14 s (140 k-points, 2 steps) and 16 s (60 k-points, 8 steps) on 16 vCPUs (AMD EPYC).", "r²SCAN+rVV10 single point with band energies, 2 runs (12 atoms, 80 k-points): 12 s (bands at 33 k-points) and 20 s (bands at 139 k-points) on 16 vCPUs (AMD EPYC).", "Together these used 21 vCPU-minutes."]}}